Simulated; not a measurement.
{"step": "CHCHCHCHCCH* + O* → CHCCHCHCCH* + OH*", "face": "Mo(111)", "about": "Part of a network of reactions for the thermal atomic layer deposition of Mo on itself. The slab was cut from the crystal at rev-vdW-DF2's lattice (a = 3.149 Å), and is 9.7 Å thick, with its lowest 50% of atoms held. In rev-vdW-DF2 its surface energy is 8% above that of the lowest face that was tried, (110). In rev-vdW-DF2's tests of this slab with Cl, CO and an adatom, a finer k-mesh than the energies' moved an energy of adsorption by up to 0.03 eV (1.5%), a wider cell (where the site was the same) by 0.010 eV (0.6%), and more held layers by 0.06 eV (3.7%), where the percentages are of those energies' mean size.", "method": "Plane-wave PAW DFT in our DFT code. rev-vdW-DF2 made the structures and vibrations, from starts that learned potentials proposed, and r²SCAN+rVV10, optB88-vdW and RPBE are single points on those structures. optB88-vdW is close kin to rev-vdW-DF2, so their agreement shows little, and RPBE has no dispersion, so it binds large fragments too weakly. A star marks what is adsorbed. Each fragment is alone in its cell on a clean face, where a film that grows is crowded and rough. Energies are electronic, with no zero-point energy unless they say so. The slab is Mo84, with its lowest 42 atoms held, in a cell of 1.20 nm² by 25 Å, with a dipole correction. Its k-mesh is 2×2 shifted for structures and 3×3 shifted for energies, which are extrapolated from a Gaussian smearing of 0.2 eV. Each energy had a search for lower electronic states. rev-vdW-DF2's also tested for a magnet, and the other methods have spin only where it found one. Wavenumbers are with the slab held still, so by the reduced mass the stretch of a bond to one of its atoms is too low, by up to about half where that atom is much the lighter. Reactants and products are each at their lowest found, and apart, from runs that aren't among those timed here. Atoms count as bonded within 1.22 times the sum of their covalent radii plus 0.1 Å, and hollows of different stacking aren't told apart.", "search": "The learned potential PET-MAD began 18 scans and 40 guesses with the bonds half made, and refined the lowest, which it also tried at 24 other places. Another learned potential climbed from 32 copies of the lowest tops. DFT tried 1 of the lowest paths, and a lower one may exist. Moves between sites and conformers are taken to be faster than the step. One calculator jumped between all these structures, which is the likely cause of any warning on its trajectory's energy.", "known_errors": ["Against 15 barriers of small molecules on Ru, Rh, Ir and NiAl, derived from measurements (three are those of functionals that match molecular beams, one of them RPBE), the mean absolute error was 0.41 eV (46% of the mean size) in rev-vdW-DF2, 0.50 (55%) in r²SCAN+rVV10, 0.35 (39%) in optB88-vdW and 0.16 (18%) in RPBE. On average rev-vdW-DF2 put the 7 from the gas 0.56 eV (77%) too low, the 5 splittings on the surface 0.29 eV (31%) too low and the 3 recombinations 0.28 eV (22%) too high. In rev-vdW-DF2, 29 differences between them of over 0.2 eV (0.87 on average) were 58% off, and 86% had the right sign. So rev-vdW-DF2 missed our pass mark (0.2 eV and 25%, with differences under 50% off and 85% right in sign). RPBE met it. Trends between faces are barely tested. No measured case had a halogen, a precursor or a large ligand, or was on Mo or a silicide.", "A random 162 steps were searched again on PET-MAD alone, about three times as hard and from another seed. In rev-vdW-DF2 its top was over 0.1 eV lower (about 14% of a typical barrier) in 24, and that much higher in 11. Only 10 of the lower ones were converged saddles that lead to the products, and those were at most 0.5 eV lower.", "As a test of the program alone, VASP made r²SCAN+rVV10 single points on the same structures for 1099 steps of smaller fragments without spin. Its barriers differed from our DFT code's by a mean 0.004 eV (0.6% of their mean size), and by at most 0.03."], "outcome": "The top is a saddle that was converged on DFT's forces, with a negative curvature along its mode. DFT relaxations from its two sides gave the structures before and after it. Those could stop at 0.05 eV/Å, so either may be a shelf and no true minimum.", "top_above_the_reactants_eV": {"rev-vdW-DF2": 1.3, "r²SCAN+rVV10": 1.35, "optB88-vdW": 1.43, "RPBE": 1.32, "range": "0.13 eV, 10% of their mean size (0.13 eV without RPBE)"}, "reaction_energy_eV": {"rev-vdW-DF2": -0.44, "r²SCAN+rVV10": -0.49, "optB88-vdW": -0.3, "RPBE": -0.41, "range": "0.19 eV, 46% of their mean size (0.19 eV without RPBE)", "signs": "agree"}, "rates": {"about": "By transition-state theory, at kT/h over the highest in free energy of the top and the two sides, with no tunnelling, diffusion or count of equivalent paths. Where two fragments meet, a constant is per site, and is to be multiplied by both coverages. The adsorbate's atoms vibrate harmonically on a rigid slab, with imaginary modes and those under 50 cm⁻¹ raised to that, which understates the entropy of what is loosely bound.", "°C": [200, 300, 400], "forward": {"rev-vdW-DF2_zero_point_change_to_the_top_eV": -0.16, "rev-vdW-DF2_prefactor_over_the_top_at_300_°C_per_s": "5.4e+12", "log10_rate_constant_per_s": {"rev-vdW-DF2": [0.6, 2.7, 4.3], "r²SCAN+rVV10": [0.1, 2.3, 3.9], "optB88-vdW": [-0.8, 1.6, 3.3], "RPBE": [0.3, 2.5, 4.1], "range": [1.4, 1.1, 1.0], "range_without_RPBE": [1.4, 1.1, 1.0]}}, "backward": {"rev-vdW-DF2_zero_point_change_to_the_top_eV": -0.11, "rev-vdW-DF2_prefactor_over_the_top_at_300_°C_per_s": "4.1e+12", "log10_rate_constant_per_s": {"rev-vdW-DF2": [-4.8, -1.7, 0.4], "r²SCAN+rVV10": [-5.8, -2.6, -0.3], "optB88-vdW": [-4.7, -1.6, 0.5], "RPBE": [-4.7, -1.7, 0.5], "range": [1.1, 1.0, 0.8], "range_without_RPBE": [1.1, 1.0, 0.8]}}}, "in_rev-vdW-DF2": {"apart": {"CHCHCHCHCCH*": "C to 4 Mo (×2); C to 1 Mo (×2); C to 2 Mo (×2)", "O*": "O to 4 Mo", "CHCCHCHCCH*": "C to 4 Mo (×4); C to 1 Mo (×2)", "OH*": "O to 2 Mo"}, "along_the_path": {"before": {"eV_against_the_top_on_the_structures_mesh": -0.6, "parting_C8–H9_Å": 1.11, "forming_H9–O12_Å": 2.51, "bonded": "C to 4 Mo (×2); C to 1 Mo (×3); C to 3 Mo; O to 2 Mo"}, "top": {"eV_against_the_top_on_the_structures_mesh": 0.0, "parting_C8–H9_Å": 1.38, "forming_H9–O12_Å": 1.31, "bonded": "C to 4 Mo (×2); C to 1 Mo (×2); C to 3 Mo (×2); O to 2 Mo"}, "after": {"eV_against_the_top_on_the_structures_mesh": -1.71, "parting_C8–H9_Å": 4.09, "forming_H9–O12_Å": 0.98, "bonded": "C to 4 Mo (×4); C to 1 Mo (×2); O to 2 Mo"}}, "at_the_top": {"bonds_to_the_slab_Å": {"C1–Mo(s)": [2.21, 2.28, 2.28, 2.41], "C3–Mo(s)": [2.26, 2.26, 2.4, 2.56], "C4–Mo(s)": [2.44], "C6–Mo(s)": [2.36], "C8–Mo(s)": [2.23, 2.47, 2.57], "C10–Mo(s)": [2.2, 2.22, 2.26], "O12–Mo(s)": [2.02, 2.12]}, "own_bonds_Å": {"C1–C3": 1.48, "C3–C4": 1.45, "C4–C6": 1.39, "C6–C8": 1.49, "C8–H9": 1.38, "C8–C10": 1.61}, "bader_charge_e": -3.46, "bader_charges_e": {"C1": -0.72, "C3": -0.56, "C4": -0.11, "C6": -0.11, "C8": -0.59, "C10": -0.68, "O12": -1.07}, "work_function_eV": {"clean": 4.27, "with_it": 4.05}, "d_band_centre_of_the_bonded_atoms_when_clean_eV": -0.16, "largest_move_of_a_slab_atom_Å": 0.3, "wavenumbers_cm-1": "1399i 159 201 229 260 309 326 340 347 375 425 458 516 539 557 587 650 668 680 740 801 888 900 995 1075 1081 1131 1186 1190 1227 1338 1438 2546 2846 3004 3020", "structure_Å": "C1 0.00 0.00 0.64; H2 0.68 0.10 1.54; C3 -1.14 0.93 0.77; C4 -1.21 1.76 1.96; H5 -0.44 1.63 2.73; C6 -2.19 2.72 2.16; H7 -2.13 3.32 3.08; C8 -3.14 3.16 1.11; H9 -4.42 3.63 1.35; C10 -2.74 4.72 0.98; H11 -2.58 5.12 2.01; O12 -5.43 4.44 1.16; Mo(s) -0.20 0.92 -1.44; Mo(s) 0.60 -1.67 -0.67; Mo(s) 2.29 0.45 0.04; Mo(s) -1.93 -1.06 0.02; Mo(s) -2.82 1.45 -0.64; Mo(s) -1.14 3.42 0.17; Mo(s) -5.19 1.99 0.08; Mo(s) -1.90 5.83 -0.72; Mo(s) -4.41 5.99 0.13; Mo(s) -6.18 4.31 -0.71"}}, "run_times": ["a search for a fragment's poses with the learned potential PET-MAD (95 atoms): 496 s on 16 vCPUs (Intel Xeon).", "a search for a step's saddles with the learned potential PET-MAD (96 atoms): 1,326 s on 16 vCPUs (AMD EPYC).", "rev-vdW-DF2 search for a saddle and its ends in our DFT code, with the learned potential PET-MAD choosing the steps (96 atoms): 1,676 s on 16 vCPUs (AMD EPYC).", "rev-vdW-DF2 relaxation of a slab in our DFT code (84 atoms): 71 s on 16 vCPUs (Intel Xeon).", "rev-vdW-DF2 single point on a slab in our DFT code, with a search for lower electronic states, 3 runs (84 to 96 atoms): 55 to 2,210 s each on 16 vCPUs (AMD EPYC, Intel Xeon).", "r²SCAN+rVV10 single point on a slab in our DFT code, with a search for lower electronic states, 2 runs (84 to 96 atoms): 183 to 341 s each on 16 vCPUs (AMD EPYC).", "optB88-vdW single point on a slab in our DFT code, with a search for lower electronic states, 2 runs (84 to 96 atoms): 81 to 388 s each on 16 vCPUs (Intel Xeon).", "RPBE single point on a slab in our DFT code, with a search for lower electronic states, 2 runs (84 to 96 atoms): 157 to 168 s each on 16 vCPUs (Intel Xeon).", "searches for saddles and their ends with a learned potential, and not DFT (96 atoms): 20 s on one shared H100.", "rev-vdW-DF2 force constants of an adsorbate by finite differences in our DFT code, 2 runs (96 atoms): 1,209 to 1,526 s each on 16 vCPUs (Intel Xeon)."]}